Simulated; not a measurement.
{"formula": "Ba4Nb2O9", "space_group": "P6_3/m", "property": "core-level shift in X-ray photoemission", "of": {"line": "Ba 3d", "reference": "barium, in space group 229"}, "method": {"name": "r²SCAN without spin–orbit coupling, with a core electron taken out of one atom in a supercell of 90 atoms, and the valence electrons relaxed (ΔSCF). Our own script subtracts the reference crystal's result", "program": "VASP 6.6.1, with our DFT code and pydefect 0.10.1 for a charged supercell's images", "known_error": "In our tests on 16 lines of oxides with a gap, 11 shifts were 0.4 to 1.5 eV above the measured ones, by 1.1 on average, and the others, which were Ti's and those of the narrow-gap Bi₂O₂Se, were up to 0.8 below them."}, "notes": ["The hole leaves the supercell charged. The screening part includes a correction of +0.41 eV for its periodic images, with the electrons' permittivity of 3.5 to 3.9 that our DFT code gives in r²SCAN.", "Counted from the valence band's top, as the known error's measurements of such crystals are too, a shift tells as much of that top as of the atom's charge. Counted from the Fermi level, as most spectra are, the line would lie higher by up to that top's real distance from the conduction band. The top is r²SCAN's, whose error differs between kinds of state, so a small shift between two crystals with unlike tops may be the functional's.", "The sites of Ba are numbered as the structure lists them, and a value without a site is the mean over its atoms.", "A positive shift is a higher binding energy than the reference's. The initial-state part is from the level's depth in the ground state, and the screening part is positive where the hole is screened less well than in the reference. Satellites, vibrations and surfaces are left out.", "The level's depth is from the crystal's own cell, and the screening part from two runs of the supercell with the same settings, with the hole and without. There the hole's atom is a species of its own, and the others may have softer PAW files.", "The reference was calculated at its measured structure.", "The remaining notes are on the crystal's structure and ground state.", "In a wide-gap oxide of Ti, V, Nb, Ta, Mo or W, the gap in r²SCAN is typically 0 to 15% below the measured edge of absorption, by our tests."], "values": {"binding_energy_from_the_valence_band_top_eV": 778.13, "binding_energy_shift_eV": -2.37, "initial_state_part_eV": -4.29, "screening_part_eV": 1.92, "binding_energy_from_the_valence_band_top_by_site_eV": {"Ba1": 778.27, "Ba2": 777.63, "Ba3": 778.31}, "binding_energy_shift_by_site_eV": {"Ba1": -2.23, "Ba2": -2.87, "Ba3": -2.19}, "initial_state_part_by_site_eV": {"Ba1": -4.19, "Ba2": -4.79, "Ba3": -4.1}, "screening_part_by_site_eV": {"Ba1": 1.96, "Ba2": 1.92, "Ba3": 1.91}, "counted_from": "the valence band's top", "reference_counted_from": "the Fermi level"}, "structure": {"cell": {"a": 6.089, "c": 16.547}, "sites": [["Ba", "2a", 0, 0, 0.25], ["Ba", "2b", 0, 0, 0], ["Ba", "4f", "1/3", "2/3", 0.1351], ["Nb", "4f", "1/3", "2/3", 0.6591], ["O", "6h", 0.4733, 0.0431, 0.25], ["O", "12i", 0.1101, 0.3553, 0.6088]], "relaxed_in": "r²SCAN", "starting_structure": "a calculated one from the Materials Project"}, "ground_state": {"method": "r²SCAN", "program": "our DFT code", "energy_above_hull_meV_per_atom": 0, "magnetic_order": "none"}, "run_times": {"this_property": ["Our DFT code, r²SCAN DFPT permittivity and Born charges with their ground state (30 atoms, 32 k-points, 32-point k-mesh for the density and further k-points of its own for the field's response): 25 s on 16 vCPUs (AMD EPYC).", "pydefect, image-charge correction: 2 s on 4 vCPUs (AMD EPYC).", "Its runs, timed or not, include those on its reference."]}}